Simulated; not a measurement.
{"material": "amorphous Sb₂₂Te₄₀Se₃₈", "nominal_atomic_percent": {"Sb": 22.0, "Se": 38.0, "Te": 40.0}, "how_its_cells_were_made": "A learned potential (a NEP) cooled 6 melts of about 100 atoms (starting temperature 1200 K) at 0.7 K/ps, under 0.3 GPa, and another, PET-MAD, annealed them. VASP, in r²SCAN+rVV10 without spin, then relaxed each glass's atoms and volume at 0 K. The melts were cooled under a load, which was chosen to bring six trial glasses near their measured densities. So fast a quench leaves more disorder than a real glass has, and the composition may really crystallise or unmix.", "cell": "Number 4 of 6. One cell's values scatter about the glass's.", "atoms_in_the_cell": {"Sb": 22, "Se": 38, "Te": 40}, "structure": {"method": "A learned potential's quench, last relaxed in r²SCAN+rVV10 by our DFT code.", "cubic_cell_side_angstrom": 14.866, "positions_angstrom": {"Sb": [[7.81, 9.78, 7.17], [14.29, 13.94, 12.29], [11.46, 6.53, 3.75], [10.79, 3.48, 12.25], [2.45, 1.04, 0.01], [1.74, 12.02, 7.96], [12.79, 2.27, 8.3], [0.15, 13.6, 3.6], [2.03, 3.78, 6.9], [13.13, 1.61, 0.19], [7.63, 10.29, 13.16], [1.98, 3.87, 3.14], [9.71, 6.13, 8.89], [11.39, 13.29, 9.88], [12.02, 12.51, 0.4], [4.78, 10.44, 9.77], [14.22, 5.38, 12.89], [5.45, 13.03, 6.95], [8.17, 6.6, 1.65], [0.83, 7.26, 4.27], [11.24, 14.86, 3.4], [1.78, 2.23, 11.05]], "Se": [[14.43, 14.08, 0.1], [12.35, 8.62, 1.47], [0.87, 11.22, 2.69], [4.69, 13.1, 9.41], [12.61, 7.2, 11.91], [11.21, 5.44, 6.22], [3.1, 5.33, 5.04], [4.09, 1.67, 3.1], [14.57, 5.07, 6.78], [1.18, 2.2, 5.02], [7.43, 9.98, 9.75], [9.8, 4.82, 2.51], [13.14, 1.73, 2.77], [8.97, 3.69, 9.91], [0.61, 2.87, 0.1], [4.74, 11.35, 12.44], [10.73, 0.86, 8.92], [12.55, 12.59, 3.0], [13.96, 10.38, 13.02], [12.23, 4.46, 9.64], [12.42, 4.53, 14.55], [5.01, 10.47, 6.81], [0.19, 13.87, 9.07], [2.53, 7.85, 2.3], [2.41, 0.11, 12.39], [2.72, 5.94, 13.99], [10.11, 9.48, 13.82], [0.73, 7.22, 14.16], [14.54, 5.35, 3.05], [10.43, 14.53, 0.87], [8.93, 7.4, 11.12], [13.46, 14.22, 5.81], [8.78, 13.1, 10.27], [4.14, 2.95, 14.25], [6.26, 8.18, 13.83], [11.66, 13.93, 12.45], [1.59, 7.95, 8.33], [7.66, 11.66, 0.57]], "Te": [[6.02, 5.61, 3.21], [13.46, 9.13, 3.74], [2.86, 12.52, 1.69], [8.47, 0.52, 11.48], [6.14, 9.86, 2.05], [1.89, 0.9, 8.56], [3.31, 5.71, 11.52], [5.43, 1.84, 9.32], [1.73, 9.04, 10.63], [11.22, 2.95, 5.92], [12.26, 12.07, 6.59], [2.47, 13.49, 5.71], [11.2, 10.07, 10.23], [10.12, 10.21, 1.42], [8.54, 12.85, 7.18], [4.74, 6.93, 8.24], [10.36, 6.26, 12.9], [6.39, 14.49, 0.34], [7.33, 6.69, 7.18], [1.4, 11.39, 13.07], [8.71, 12.53, 4.34], [5.43, 7.52, 10.98], [5.19, 2.4, 6.63], [4.61, 11.61, 3.6], [14.49, 6.24, 9.03], [13.93, 10.55, 10.31], [10.73, 9.09, 7.4], [8.24, 1.99, 3.71], [8.76, 2.76, 14.16], [6.51, 4.04, 10.55], [8.14, 2.54, 6.42], [9.67, 8.56, 4.61], [3.46, 9.45, 13.54], [14.41, 10.31, 7.1], [4.63, 7.98, 3.74], [13.89, 1.78, 11.5], [6.82, 14.45, 3.74], [7.44, 5.22, 14.08], [6.02, 14.74, 12.5], [5.71, 2.34, 1.31]]}}, "density": {"method": "The volume that VASP's r²SCAN+rVV10 gave after the learned potential's quench.", "known_error": "It was about 4% under the measured density in 32 chalcogenide glasses and films.", "g_per_cm3": 5.45}, "thermal_conductivity": {"method": "Calculated by the harmonic theory of Allen and Feldman, in r²SCAN+rVV10 without spin, by our plane-wave PAW DFT code. That relaxed the cell's atoms again at its volume, to 0.003 eV/Å, and found its force constants by perturbation theory, at 300 eV and Γ. They were interpolated to 4×4×4 wavevectors. The long-ranged forces of the Born charges are left out in this cell, where the filled and empty levels at that k-point, which may be a defect's, lie within 0.5 eV, and the levels there are smeared by 0.05 eV. A mode's diffusivity sums its couplings to the others by the heat flux, and we gave that sum's delta function a Gaussian's standard deviation of 0.28 meV, which is four spacings of the lower half of the modes. The modes have Bose–Einstein statistics, and the structure is frozen at every temperature. Anharmonicity, the long free paths of sound waves, any electrons' heat and a film's interfaces are left out.", "known_error": "It usually reads low, and it failed its check on changes. For about 35 chalcogenide glasses and films at room temperature, it gave a median of about 0.75 of the measured value, and 0.6 to 1.15 for eight in ten. Most bulk selenides read about 0.7, as did Ge₂Sb₂Te₅, the best-measured film, while one laboratory's films and two Te-rich glasses mostly read high. It followed the changes among bulk Ge–Ga–Se glasses, but among like tellurides it did worse than assuming none. Other temperatures are unchecked, and many such glasses soften or crystallise below 600 K.", "cautions": ["Some of these results are doubtful; see the notes after them."], "at_300_k_w_per_m_k": 0.168, "along_x_y_and_z_at_300_k_w_per_m_k": [0.213, 0.143, 0.149], "by_temperature_w_per_m_k": {"100 K": 0.159, "150 K": 0.164, "200 K": 0.166, "250 K": 0.168, "300 K": 0.168, "400 K": 0.169, "500 K": 0.169, "600 K": 0.169}, "notes_on_the_results": {"cautions": ["In this cell, some interpolated modes away from Γ are imaginary, and are left out.", "In this cell, halving or doubling the Gaussian changes the value at 300 K by 25%.", "In this cell, halving or doubling the Gaussian changes the value at 100 K by 27%."]}}, "run_times": ["r²SCAN+rVV10 relaxation, perturbation theory and Allen–Feldman sums in our DFT code (100 atoms): 2,834 s on 16 vCPUs (AMD EPYC)."]}